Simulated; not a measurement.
{"formula": "TaFeAs", "space_group": "Pnma", "property": "altermagnetism and spin splitting", "method": {"name": "r²SCAN", "program": "dft", "known_error": "Its classing of a given order agreed with a second analysis for all 137 antiferromagnets in our tests, so it is as sure as the calculated order and structure."}, "notes": ["In the calculated order, spins are opposed in half of the Fe–Fe pairs at 2.78 Å and in all at 3.71 Å. The real crystal's pattern can be another.", "The values leave out spin–orbit coupling.", "The remaining notes are on the crystal's structure and ground state.", "A real form can lie above another if it is made at high pressure or temperature. DFT can also misrank two forms, as r²SCAN puts rutile above anatase, and hcp Co above bcc.", "r²SCAN puts the magnetic metals Cr, Fe and Co too low in energy beside many of their compounds, so one that has been made can seem unstable, most of all where that element is among its competing phases.", "r²SCAN can give a metal moments that are too large, or that the real one lacks, and can choose the wrong order."], "caution": "The crystal's structure or ground state is in some doubt; see the notes after the results.", "values": {"is_altermagnet": false, "largest_spin_moment_within_a_sphere_μB": 1.49, "best_other_order_less_best_altermagnet_meV_per_magnetic_atom": -41}, "structure": {"cell": {"a": 6.289, "b": 3.715, "c": 7.153}, "sites": [["Ta", "4c", 0.0214, 0.25, 0.1772], ["Fe", "4c", 0.1464, 0.25, 0.565], ["As", "4c", 0.2746, 0.25, 0.8789]], "relaxed_in": "r²SCAN", "starting_structure": "a calculated one from the Materials Project"}, "ground_state": {"method": "r²SCAN", "program": "dft", "energy_above_hull_meV_per_atom": 160, "magnetic_order": "antiferromagnetic"}, "notes_on_the_results": {"notes": ["It isn't an altermagnet, since a translation takes one spin's atoms to the other's, which makes the two spins' bands the same at every k-point. Of the orders that were searched, the best altermagnet lies 41 meV per Fe higher. That compares the best order of each sort on the structure and k-points of the search's rougher runs, and so leaves out what each gains by relaxing.", "The remaining notes are on the crystal's structure and ground state.", "Another structure of this formula, one from Alexandria in space group F-43m, lies 107 meV per atom below the crystal.", "In its magnetic order, a distortion shifts atoms by up to 0.01 Å, which is averaged out in the structure that is given."]}}